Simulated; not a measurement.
{"formula": "BaBe(PO4)F", "space_group": "Cc", "property": "electric field gradients and quadrupole couplings", "method": {"name": "r²SCAN", "program": "dft", "known_error": "In our tests on 74 crystals, 83 quadrupole couplings of various elements lay typically 10% from the measured ones, and within 25% four times in five, though small ones can be far off."}, "notes": ["The gradients are for atoms at rest. Vzz is the tensor's principal value of largest size. A coupling is the size of eQVzz/h, for the isotope's tabulated quadrupole moment Q (Stone, IAEA, INDC(NDS)-0833, 2021). A site's number counts its element's sites in the structure's order.", "The remaining notes are on the crystal's structure and ground state.", "The gap in r²SCAN is typically 20 to 30% too narrow, by our tests."], "structure": {"cell": {"a": 6.888, "b": 6.891, "c": 9.053, "beta": 111.98}, "sites": [["Ba", "4a", 0, 0.1255, 0], ["Be", "4a", 0.0933, 0.3831, 0.6643], ["P", "4a", 0.4303, 0.1362, 0.8349], ["O", "4a", 0.0075, 0.4354, 0.8029], ["O", "4a", 0.0871, 0.2067, 0.3406], ["O", "4a", 0.2148, 0.1767, 0.7023], ["O", "4a", 0.3985, 0.1256, 0.9951], ["F", "4a", 0.2468, 0.4558, 0.153]], "relaxed_in": "r²SCAN", "starting_structure": "a measured one from the Crystallography Open Database"}, "values": {"sites": {"Ba": {"Vzz_1e21_V_per_m2": 6.91, "asymmetry": 0.69, "isotope": "137Ba", "quadrupole_coupling_size_MHz": 39.5, "highest_NQR_line_MHz": 21.3}, "Be": {"Vzz_1e21_V_per_m2": 0.072, "asymmetry": 0.23, "isotope": "9Be", "quadrupole_coupling_size_MHz": 0.092, "highest_NQR_line_MHz": 0.047}, "P": {"Vzz_1e21_V_per_m2": -1.71, "asymmetry": 0.03}, "O1": {"Vzz_1e21_V_per_m2": 8.94, "asymmetry": 0.23, "Vzz_axis": "towards a neighbouring P", "isotope": "17O", "quadrupole_coupling_size_MHz": 5.53, "highest_NQR_line_MHz": 1.64}, "O2": {"Vzz_1e21_V_per_m2": 7.37, "asymmetry": 0.02, "Vzz_axis": "towards a neighbouring P", "isotope": "17O", "quadrupole_coupling_size_MHz": 4.56, "highest_NQR_line_MHz": 1.37}, "O3": {"Vzz_1e21_V_per_m2": 8.82, "asymmetry": 0.25, "Vzz_axis": "towards a neighbouring P", "isotope": "17O", "quadrupole_coupling_size_MHz": 5.46, "highest_NQR_line_MHz": 1.62}, "O4": {"Vzz_1e21_V_per_m2": 8.65, "asymmetry": 0.25, "Vzz_axis": "along c (towards a neighbouring P)", "isotope": "17O", "quadrupole_coupling_size_MHz": 5.35, "highest_NQR_line_MHz": 1.59}, "F": {"Vzz_1e21_V_per_m2": 4.74, "asymmetry": 0.08}}}, "ground_state": {"method": "r²SCAN", "program": "dft", "energy_above_hull_meV_per_atom": 0, "magnetic_order": "none"}, "notes_on_the_results": {"notes": ["By Löwdin's projections, O1's p orbital along the axis of Vzz holds 1.53 electrons, and the two across it 1.77 each on average; O3's p orbital along the axis of Vzz holds 1.53 electrons, and the two across it 1.77 each on average; O4's p orbital along the axis of Vzz holds 1.53 electrons, and the two across it 1.77 each on average. These counts move charge from anions to cations, so they compare only between sites with like neighbours, and to about 0.03 electron. In our tests such counts followed large changes of a gradient, but not always those of about 10%.", "The remaining notes are on the crystal's structure and ground state.", "The crystal's relaxation began in space group P1 with 16 atoms in the primitive cell, and ended within 0.03 Å of the higher symmetry of space group Cc."]}, "run_times": {"this_property": ["r²SCAN single point with electric field gradients (16 atoms, 224 k-points): 15 s on 16 vCPUs (AMD EPYC).", "r²SCAN single point (16 atoms, 224 k-points): 18 s on 16 vCPUs (AMD EPYC).", "Together these used 8.8 vCPU-minutes."]}}